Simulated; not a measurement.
{"molecule": "TaCl5(PH3)", "what": "The cross section and rate for the ionisation of pentachloro(phosphine)tantalum by electrons, with its polarisability, in the gas", "formula": "H3Cl5PTa", "ligands": {"PH3": "phosphine"}, "about": "Each species is calculated as one molecule in vacuum, in its lowest form found. Molecules are chosen to fill series, and some have never been made.", "series": ["The ions of TaCl5L (L neutral), in the gas"], "method": {"structure": "The lowest form found of the neutral, a singlet, from starts that the learned potential OrbMol-v2 proposed. It was relaxed in ωB97X-D3(BJ), in PySCF.", "cross_section": "The binary-encounter-Bethe (BEB) model of Kim and Rudd (Phys. Rev. A 50, 3954), a formula with no fitted constant, on the binding and kinetic energies of Hartree–Fock orbitals from PySCF 2.15.1. Those are in def2-TZVP. The level with the largest share (95%) of the orbital that ωB97X-D3(BJ)'s ion lacks is moved to ωB97M-V's vertical ionisation energy, as is any that lies above that, and the others keep Hartree–Fock's energies, which are often too deep. The rates depend strongly on those levels, so they're rougher than the peak. It's the total over all the ions that a collision gives, but leaves out excitation followed by autoionisation. Orbitals of like energies are listed together. Atoms beyond Ne have that basis uncontracted, and SBKJC core potentials, after Huo and Kim (Chem. Phys. Lett. 319, 576). Ionisation from those cores is left out.", "on_G₀W₀'s_levels": "The same sum, on ωB97X-D3(BJ)'s orbitals in that basis, with their binding energies from PySCF's G₀W₀ (density-fitted, by analytic continuation), and with no level moved. Each estimates a band of the photoelectron spectrum, without spin–orbit coupling, though beyond about 20 eV a real band often breaks up into satellites. Levels that DFT puts deeper than 40 eV only keep DFT's energies, and are marked so. A level's make-up is Löwdin's, in the free atoms' orbitals.", "dipole_and_polarisability": "ωB97M-V without its VV10 term, in PySCF, with all electrons in x2c-TZVPPall and diffuse functions. The polarisability is the electronic part alone, from the dipole in small static fields."}, "checks_against_measurements": ["On 1 measured peak cross section of a transition metal's compound, BEB on Hartree–Fock's levels is off by 0.30 Å² (2.0%), but that is too few to judge. BEB on G₀W₀'s levels is off by 9.7%.", "The rates, and the cross sections away from the peak, aren't checked.", "On 23 measured first photoelectron bands of transition metals' compounds (mostly closed shells), G₀W₀ is off by a mean of 0.25 eV (2.6%) and at most 0.7 eV, which passes the limit of 5% that was set beforehand. Their deeper levels aren't checked.", "On 16 measured polarisabilities (of hydrides, halides, three metallocenes and OsO4), ωB97M-V is off by a mean of 0.31 Å³ (3.6%), which passes the limit of 6% that was set beforehand, as do its trends. It had no case like this one, so this counts as unchecked."], "vertical_ionisation_energy_eV": {"ωB97M-V": 10.54, "PBE0-D3(BJ)": 10.21, "r²SCAN-D4": 9.89, "B2GP-PLYP-D3(BJ)": 10.41, "CCSD(T)": 10.59}, "Hartree–Fock_orbitals_[binding_eV,kinetic_eV,electrons]": [[11.6, 23.0, 2, "moved to the ionisation energy"], [11.7, 26.1, 2], [12.5, 24.6, 10], [14.2, 23.4, 6], [14.4, 21.5, 4], [14.9, 20.4, 2], [15.5, 26.4, 4], [16.3, 20.7, 2], [16.6, 16.7, 4], [25.3, 10.5, 2], [29.5, 15.9, 8], [30.3, 13.9, 2], [53.5, 46.7, 6], [92.6, 36.3, 2]], "BEB_cross_section_Å²": {"12 eV": 0.235, "15 eV": 2.32, "20 eV": 8.07, "30 eV": 15.7, "50 eV": 21.8, "70 eV": 22.9, "100 eV": 22.0, "200 eV": 17.1, "500 eV": 9.85, "1000 eV": 5.92}, "its_peak": {"eV": 71, "Å²": 22.9}, "BEB_rate_coefficient_for_Maxwellian_electrons_m³_per_s": {"kT = 2 eV": {"value": 3.3e-16, "with_the_methods'_highest_and_lowest_ionisation_energies": [3.3e-16, 3.8e-16]}, "kT = 3 eV": {"value": 3.5e-15, "with_the_methods'_highest_and_lowest_ionisation_energies": [3.5e-15, 3.8e-15]}, "kT = 5 eV": {"value": 2.7e-14, "with_the_methods'_highest_and_lowest_ionisation_energies": [2.7e-14, 2.8e-14]}, "kT = 10 eV": {"value": 1.5e-13, "with_the_methods'_highest_and_lowest_ionisation_energies": [1.5e-13, 1.6e-13]}}, "on_G₀W₀'s_levels": {"G₀W₀_levels_[binding_eV,kinetic_eV,electrons,make-up]": [[10.8, 23.3, 2, "61% Cl 3p, 26% P 3p"], [10.8, 26.4, 2, "100% Cl 3p"], [11.5, 24.8, 10, "99% Cl 3p"], [12.8, 24.2, 4, "95% Cl 3p"], [13.2, 22.1, 6, "71% Cl 3p"], [13.5, 20.8, 2, "74% Cl 3p, 25% Ta 5d"], [14.0, 26.8, 4, "64% Cl 3p, 26% Ta 5d"], [14.8, 20.6, 2, "60% Cl 3p"], [15.5, 16.7, 4, "43% P 3p, 42% H 1s"], [22.5, 10.5, 2, "57% P 3s, 35% H 1s"], [24.6, 16.0, 8, "91% Cl 3s"], [25.4, 13.9, 2, "79% Cl 3s"], [48.2, 46.6, 6, "98% Ta 5p", "DFT's"], [82.7, 36.7, 2, "98% Ta 5s", "DFT's"]], "BEB_cross_section_Å²": {"12 eV": 0.599, "15 eV": 4.07, "20 eV": 10.9, "30 eV": 19.6, "50 eV": 25.9, "70 eV": 26.8, "100 eV": 25.4, "200 eV": 19.4, "500 eV": 11.1, "1000 eV": 6.61}, "its_peak": {"eV": 66, "Å²": 26.8}, "BEB_rate_coefficient_for_Maxwellian_electrons_m³_per_s": {"kT = 2 eV": 5.5e-16, "kT = 3 eV": 5.3e-15, "kT = 5 eV": 3.7e-14, "kT = 10 eV": 2e-13}, "agreement": "Its first level, at 10.75 eV, is 2% above ωB97M-V's vertical ionisation energy without its spin–orbit shift. Its peak is 17% above that on Hartree–Fock's levels, and its rate at kT = 3 eV is 51% above theirs."}, "in_ωB97M-V": {"dipole_moment_D": 3.77, "mean_polarisability_Å³": 21.7}, "atoms_in_ωB97X-D3(BJ)_Å": "Ta 0.000 0.000 0.000; Cl 1.823 1.312 0.582; Cl 1.489 -1.699 -0.566; Cl -1.643 -1.084 -1.258; Cl -0.611 -0.740 2.059; Cl -1.288 1.934 -0.092; P 0.605 0.752 -2.481; H 1.760 1.519 -2.700; H 0.799 -0.294 -3.394; H -0.360 1.519 -3.149", "run_times": ["ωB97X-D3(BJ) relaxations of a neutral species, with its vibrations, and its single points in four functionals and with spin–orbit coupling, and its ions at that structure, its Hartree–Fock orbitals and its dipole in small fields, in PySCF (10 atoms): 1,837 s on 8 vCPUs (Intel Xeon).", "ωB97X-D3(BJ) single points of a neutral and its cation, with the neutral's Hartree–Fock orbitals and G0W0 levels, in PySCF (10 atoms): 309 s on 8 vCPUs (Intel Xeon)."]}